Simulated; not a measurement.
{"formula": "Ni2Ge3O8", "space_group": "C2/m", "property": "dielectric response", "method": {"name": "r²SCAN+U (U = 2.4 eV on Ni) finite displacements for the vibrations and the Born charges, by forces and Berry phases, and HSE06 perturbation theory for the electronic permittivity, at 0 K, in its magnetic order", "program": "dft", "known_error": "In our tests of this method on magnetic insulators in which HSE06 gave a value, most of them with a U, the electronic permittivity was typically 5% from the measured one (12 crystals, whose mean errors reached 10%), and the static one typically 7% (15, many measured at room temperature, whose mean errors reached 21%)."}, "notes": ["The indices and the reflectance, at normal incidence, hold well below the gap and above the vibrations, and the polarisability is by Clausius and Mossotti's relation. A single permittivity is a mean over directions, and the single index and the reflectance follow from the mean electronic permittivity. The principal indices are listed lowest first, and the birefringence is their spread.", "Tensors have x along a and y in the plane of a and b, and a Born tensor is that of the atom at its site's listed position, with a row for each direction of the field. An element's sites are numbered in the structure's order.", "The listed frequencies are harmonic, at Γ and transverse, with each degenerate set given once. Stability away from Γ wasn't calculated.", "The remaining notes are on the crystal's structure and ground state.", "In our tests on oxides of divalent Mn or Ni, the gap in r²SCAN with a U was mostly too narrow, by up to 1.8 eV.", "r²SCAN+U can choose the wrong magnetic order, or give one to a crystal that really has none."], "caution": "Some of these results are doubtful; see the notes after them.", "structure": {"cell": {"a": 9.603, "b": 5.705, "c": 4.893, "beta": 97.6}, "sites": [["Ni", "4i", 0.2898, 0, 0.9388], ["Ge", "2a", 0, 0, 0], ["Ge", "4h", 0, 0.2592, 0.5], ["O", "4i", 0.1002, 0, 0.3523], ["O", "4i", 0.3939, 0, 0.6176], ["O", "8j", 0.1152, 0.2269, 0.853]], "relaxed_in": "r²SCAN+U (U = 2.4 eV on Ni)", "starting_structure": "a calculated one from the Alexandria database"}, "values": {"static_permittivity": 9.71, "electronic_permittivity": 3.77, "ionic_permittivity": 5.94, "refractive_index": 1.94, "principal_refractive_indices": [1.898, 1.949, 1.978], "birefringence": 0.08, "reflectance_below_the_gap": 0.103, "electronic_polarisability_Å3_per_formula_unit": 15.2, "static_permittivity_tensor": [[9.06, 0, 0.37], [0, 9.61, 0], [0.37, 0, 10.5]], "electronic_permittivity_tensor": [[3.61, 0, -0.03], [0, 3.91, 0], [-0.03, 0, 3.8]], "born_charges_e": [{"site": "Ni", "mean": 2.17, "tensor": [[2.52, 0, 0.05], [0, 2.19, 0], [0.1, 0, 1.81]]}, {"site": "Ge1", "mean": 3.72, "tensor": [[3.48, 0, -1.0], [0, 3.66, 0], [-0.34, 0, 4.01]]}, {"site": "Ge2", "mean": 3.87, "tensor": [[2.84, 0, 0.52], [0, 4.42, 0], [0, 0, 4.34]]}, {"site": "O1", "mean": -2.02, "tensor": [[-1.54, 0, 0.11], [0, -2.16, 0], [0.26, 0, -2.37]]}, {"site": "O2", "mean": -1.9, "tensor": [[-1.73, 0, 0.43], [0, -2.21, 0], [0.5, 0, -1.74]]}, {"site": "O3", "mean": -1.99, "tensor": [[-1.91, -0.18, -0.31], [-0.21, -2.03, 0.14], [-0.34, 0.09, -2.02]]}], "infrared_active_frequencies_cm-1": [187, 189, 216, 257, 258, 347, 378, 393, 429, 446, 449, 482, 539, 584, 615, 649, 651, 704], "permittivity_that_each_adds": [0.0, 0.22, 0.06, 0.05, 0.88, 1.0, 0.35, 0.1, 0.17, 0.53, 1.54, 0.17, 0.54, 0.02, 0.04, 0.03, 0.22, 0.03], "other_optical_frequencies_cm-1": [164, 179, 209, 221, 288, 306, 327, 394, 398, 447, 479, 505, 553, 563, 638, 645, 699, 768], "highest_polar_longitudinal_frequency_cm-1": 764}, "ground_state": {"method": "r²SCAN+U", "program": "dft", "energy_above_hull_meV_per_atom": 78, "magnetic_order": "antiferromagnetic"}, "notes_on_the_results": {"notes": ["Perturbation theory here doesn't take r²SCAN with spin, so the electronic permittivity is HSE06's, on the same structure. The field's k-mesh was a little too coarse. So HSE06's response is corrected by half of the change that PBEsol+U shows from that mesh to a converged one, since HSE06's electronic permittivity changed by about that share in our tests. Uncorrected, the mean electronic permittivity is 3.75.", "Of the 5.94 that the ions add to the mean permittivity, 1.54 comes from the vibration at 449 cm⁻¹ (kinetic energy 76% O and 22% Ge), 1.00 from that at 347 cm⁻¹ (81% O and 15% Ge) and 0.88 from that at 258 cm⁻¹ (52% Ni, 26% Ge and 22% O). The lowest vibration that adds 0.1 or more is at 189 cm⁻¹ (75% Ge and 15% Ni), and adds 0.22. The polar vibrations' mean frequency, weighted by what each adds and taken over inverse squares, is 354 cm⁻¹.", "The lowest optical vibration's kinetic energy is 81% Ge, and the highest one's 97% O.", "The structure's symmetry forbids piezoelectricity.", "For comparison, the crystal was relaxed again and calculated wholly in PBEsol, with a U of 6.2 eV on Ni. Its volume there is 0.8% larger. Its gap on the k-mesh is then 2.55 eV. That gives a mean electronic permittivity of 4.24 and a static one of 10.4, with the lowest vibration at 159 cm⁻¹. That relaxation, and any run in PBEsol with phonons or Berry phases, count in this record's times, but not in its values."]}, "run_times": {"this_property": ["r²SCAN+U finite-difference Γ-point phonons with their ground state (26 atoms, 36 k-points, spin-polarised): 25 min on 16 vCPUs (AMD EPYC).", "r²SCAN+U single point with Berry-phase polarisation, 15 runs (26 atoms, 60 k-points, spin-polarised): 3.0 to 16 min each on 4 vCPUs, summing to 98 min.", "r²SCAN+U single point with Berry-phase polarisation, 8 runs (26 atoms, 60 k-points, spin-polarised): 88 s to 2.5 min each on 16 vCPUs (AMD EPYC), summing to 16 min.", "r²SCAN+U single point with Berry-phase polarisation (26 atoms, 60 k-points, spin-polarised): 19 s on one H100 GPU.", "HSE06 single point (26 atoms, 12 k-points, spin-polarised): 35 s on 16 vCPUs (AMD EPYC).", "HSE06 DFPT permittivity and Born charges with their ground state (26 atoms, 12 k-points, spin-polarised): 24 min on 16 vCPUs (AMD EPYC).", "PBEsol+U single point, 3 runs (26 atoms, spin-polarised): from 24 s to 44 s (both of those: 144 k-points) on 4 vCPUs, summing to 97 s.", "PBEsol+U single point with band energies, 2 runs (26 atoms, 144 k-points, bands at 102 k-points, spin-polarised): 23 to 36 s each on 16 vCPUs (AMD EPYC).", "PBEsol+U single point with band energies, 2 runs (26 atoms, 144 k-points, bands at 6 k-points, spin-polarised): 29 to 75 s each on 4 vCPUs (Intel Xeon).", "PBEsol+U DFPT permittivity and Born charges with their ground state (26 atoms, 12 k-points, spin-polarised): 6.0 min on 4 vCPUs (AMD EPYC 9R45).", "PBEsol+U DFPT permittivity and Born charges with their ground state (26 atoms, 75 k-points, 144-point k-mesh for the field's response in a reduced basis, spin-polarised): 5.8 min on 16 vCPUs (AMD EPYC).", "PBEsol+U relaxation (26 atoms, 36 k-points, spin-polarised, 6 steps): 12 s on 16 vCPUs (AMD EPYC).", "PBEsol+U DFPT Γ-point phonons, permittivity and Born charges with their ground state (26 atoms, 75 k-points, 144-point k-mesh for the field's response in a reduced basis, spin-polarised): 49 min on 16 vCPUs (AMD EPYC).", "Together these used 40 vCPU-hours and 19 s of an H100."]}}